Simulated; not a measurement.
{"formula": "CdCr2O4", "space_group": "Fd-3m", "property": "the electronic and static permittivities, Born charges and optical vibrations at Γ", "method": {"name": "the dielectric response, starting from the crystal as relaxed in r²SCAN+D4", "program": "our DFT code", "run_in": "PBEsol+U", "as_run": ["Perturbation theory here doesn't take r²SCAN+D4 with spin, so the crystal was relaxed again in PBEsol+U, with a U of 2.8 eV on Cr. Its cell is then 0.5% larger, and its gap on the k-mesh is 2.35 eV."], "in_general": "Perturbation theory gives the electronic permittivity and Born charges, without dispersion corrections. Where it can't take the ground state's functional, the crystal is relaxed in another. Harmonic vibrations give the ions' part. Against measurements, r²SCAN's electronic permittivity was typically 5% off (HSE06's 2%), at worst 31% high or 66% low, and the top frequency 3%. Across 120 crystals, r²SCAN's static permittivity was typically 4% off below 20, and 21% above. Our DFT code gives the electrons' response and force constants. A repeat uses VASP. Our own scripts take slopes where VASP gives only forces or Berry phases, impose symmetry and sum rules, find the modes, and apply Gonze and Lee's formulas.", "caveats": ["In our tests on other crystals, without a U, PBEsol's electronic permittivity was typically 10% above measurement, and more at narrow gaps."]}, "notes": ["Our DFT code calculated the response to a field and the vibrations at Γ by perturbation theory in PBEsol+U, for the relaxed crystal, in its magnetic order and averaged over that order's domains."], "structure": {"origin_choice": 2, "cell": {"a": 8.582}, "sites": [["Cd", "8a", 0.125, 0.125, 0.125], ["Cr", "16d", 0.5, 0.5, 0.5], ["O", "32e", 0.2684, 0.2684, 0.2684]], "relaxed_in": "r²SCAN+D4", "starting_structure": "a measured one from the Crystallography Open Database"}, "values": {"electronic_permittivity": 5.4, "static_permittivity": 10.4, "refractive_index": 2.323, "birefringence": 0, "lowest_optical_vibration_at_Γ_in_cm⁻¹": 128, "highest_vibration_at_Γ_without_the_longitudinal_shift_in_cm⁻¹": 664, "highest_vibration_at_Γ_with_the_longitudinal_shift_in_cm⁻¹": 664}, "notes_on_the_results": {"notes": ["Perturbation theory here doesn't take r²SCAN+D4 with spin, so the crystal was relaxed again in PBEsol+U, with a U of 2.8 eV on Cr. Its cell is then 0.5% larger, and its gap on the k-mesh is 2.35 eV. In our tests on other crystals, without a U, PBEsol's electronic permittivity was typically 10% above measurement, and more at narrow gaps.", "Electronic permittivity ε∞, with the ions held: 5.40. Well below the gap and above the vibrations, the mean gives a refractive index of 2.323.", "Born charges in e, as means over directions: Cd +2.37, Cr +2.98 (principal values +2.23, +2.23 and +4.48), O −2.08.", "Static permittivity, with the ions free and the cell held: 10.4. Of the 5.00 that the ions add to the mean, 3.23 comes from the vibration at 467 cm⁻¹ (kinetic energy 66% O and 34% Cr), 0.93 from that at 145 cm⁻¹ (51% Cd, 31% Cr and 17% O) and 0.50 from that at 589 cm⁻¹ (83% O and 16% Cr). The polar vibrations' mean frequency, weighted by what each adds and taken over inverse squares, is 282 cm⁻¹.", "Optical vibrations at Γ, without the longitudinal shift, in cm⁻¹: 128 (×3), 145* (×3), 194 (×3), 298 (×2), 351* (×3), 405 (×3), 429 (×3), 439 (×2), 443, 450 (×2), 467* (×3), 483 (×3), 576 (×3), 589* (×3), 640, 664. Those marked * are infrared-active. The lowest one's kinetic energy is 96% Cd, and the highest one's 100% O. With the field that a long polar wave brings, the polar vibrations reach 660 cm⁻¹ at most, so the highest frequency is still the 664 of one that isn't polar."]}, "run_times": {"this_calculation": ["Our DFT code, PBEsol+U single point, 2 runs (28 atoms, spin-polarised): 44 s (36 k-points) and 2.2 min (108 k-points) on 4 vCPUs (Intel Xeon).", "Our DFT code, PBEsol+U relaxation (28 atoms, 36 k-points, spin-polarised, 4 steps): 38 s on 16 vCPUs (AMD EPYC).", "Our DFT code, PBEsol+U single point with band energies, 3 runs (28 atoms, 108 k-points, spin-polarised): from 41 s (bands at 60 k-points) to 1.9 min (bands at 65 k-points) on 16 vCPUs, summing to 3.4 min.", "Our DFT code, PBEsol+U DFPT Γ-point phonons, permittivity and Born charges with their ground state (28 atoms, 64 k-points, 64-point k-mesh for the field's response in a reduced basis, spin-polarised): 27 min on 16 vCPUs (AMD EPYC).", "Together these used 8.4 vCPU-hours."]}}